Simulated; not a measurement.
{"formula": "MgZnSnO4", "space_group": "Imma", "property": "dielectric response", "method": {"name": "r²SCAN perturbation theory, at 0 K", "program": "dft", "known_error": "In our tests against measurements, in r²SCAN, electronic permittivities of main-group and closed-shell compounds were typically 4% too high (65 crystals), and static ones under 20 were 4% off (85, mostly measured at room temperature)."}, "notes": ["The indices and the reflectance, at normal incidence, hold well below the gap and above the vibrations, and the polarisability is by Clausius and Mossotti's relation. A single permittivity is a mean over directions, and the single index and the reflectance follow from the mean electronic permittivity. The principal indices are listed lowest first, and the birefringence is their spread.", "Tensors have x along a and y in the plane of a and b, and a Born tensor is that of the atom at its site's listed position, with a row for each direction of the field. An element's sites are numbered in the structure's order.", "The listed frequencies are harmonic, at Γ and transverse, with each degenerate set given once. Stability away from Γ wasn't calculated.", "The values leave out spin–orbit coupling.", "The remaining notes are on the crystal's structure and ground state.", "The gap in r²SCAN is typically 20 to 30% too narrow, by our tests."], "values": {"static_permittivity": 9.42, "electronic_permittivity": 3.66, "ionic_permittivity": 5.77, "refractive_index": 1.91, "principal_refractive_indices": [1.875, 1.921, 1.942], "birefringence": 0.067, "reflectance_below_the_gap": 0.098, "electronic_polarisability_Å3_per_formula_unit": 9.0, "static_permittivity_tensor": [[9.94, 0, 0], [0, 9.48, 0], [0, 0, 8.85]], "electronic_permittivity_tensor": [[3.51, 0, 0], [0, 3.77, 0], [0, 0, 3.69]], "born_charges_e": [{"site": "Mg", "mean": 2.02, "tensor": [[1.99, 0, 0.35], [0, 2.08, 0], [0.47, 0, 2.0]]}, {"site": "Zn", "mean": 2.25, "tensor": [[2.43, 0, 0], [0, 2.04, 0], [0, 0, 2.28]]}, {"site": "Sn", "mean": 3.74, "tensor": [[3.18, 0, 0], [0, 4.39, -0.14], [0, -0.12, 3.66]]}, {"site": "O1", "mean": -1.93, "tensor": [[-1.56, 0, 0], [0, -2.06, 0.29], [0, 0.23, -2.16]]}, {"site": "O2", "mean": -2.08, "tensor": [[-2.24, 0, 0.27], [0, -2.2, 0], [0.31, 0, -1.81]]}], "infrared_active_frequencies_cm-1": [125, 154, 161, 171, 171, 259, 340, 361, 365, 386, 410, 414, 421, 475, 476, 500, 507, 561, 577, 638], "permittivity_that_each_adds": [0.06, 0.1, 0.0, 0.29, 0.79, 0.0, 0.19, 0.37, 0.01, 0.14, 0.94, 0.8, 1.42, 0.01, 0.03, 0.01, 0.3, 0.21, 0.03, 0.04], "other_optical_frequencies_cm-1": [116, 166, 167, 167, 293, 310, 320, 355, 397, 410, 412, 438, 444, 477, 511, 523, 549, 616, 654], "highest_polar_longitudinal_frequency_cm-1": 695}, "structure": {"cell": {"a": 6.007, "b": 6.22, "c": 8.587}, "sites": [["Mg", "4c", 0.25, 0.25, 0.25], ["Zn", "4e", 0, 0.25, 0.6409], ["Sn", "4a", 0, 0, 0], ["O", "8h", 0, 0.0193, 0.2363], ["O", "8i", 0.2337, 0.25, 0.0043]], "relaxed_in": "r²SCAN", "starting_structure": "a calculated one from the Alexandria database"}, "ground_state": {"method": "r²SCAN", "program": "dft", "energy_above_hull_meV_per_atom": 0, "magnetic_order": "none"}, "notes_on_the_results": {"notes": ["Of the 5.77 that the ions add to the mean permittivity, 1.42 comes from the vibration at 421 cm⁻¹ (kinetic energy 55% O and 40% Mg), 0.94 from that at 410 cm⁻¹ (67% O and 25% Mg) and 0.80 from that at 414 cm⁻¹ (50% Mg and 47% O). The lowest vibration that adds 0.1 or more is at 171 cm⁻¹ (58% Zn, 27% Sn and 10% O), and adds 0.29. The polar vibrations' mean frequency, weighted by what each adds and taken over inverse squares, is 292 cm⁻¹. That leaves out those under 154 cm⁻¹, which together add only 0.06.", "The lowest optical vibration's kinetic energy is 84% Sn, and the highest one's 100% O.", "The structure's symmetry forbids piezoelectricity."]}, "run_times": {"this_property": ["r²SCAN DFPT Γ-point phonons, permittivity and Born charges with their ground state (14 atoms, 5×5×5 k-mesh, further k-points of its own for the field's response): 5 s on one H100 GPU."]}}